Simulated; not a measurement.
{"formula": "NaSr2TcH6", "space_group": "Fm-3m", "property": "relaxed structure and formation energy", "method": {"name": "r²SCAN", "program": "dft", "known_error": "On compounds other than oxides and halides in our tests, it missed measured formation enthalpies by 0.06 eV per atom and volumes by 1.6% on average. Its competing phases and elements may have used any of our builds. Put on one zero, their energies agreed within 0.13 meV per atom in nine of ten, but about one magnetic run in fifty ended in another state."}, "notes": ["A learned potential took the relaxation's first steps, and DFT finished it. No distortion of lower symmetry was looked for, except any that an order of spins or orbitals brings, so the crystal may be unstable against one.", "The hull is built from a list of measured and predicted phases of these elements, in the same method. Most of those were relaxed by a learned potential and then loosely by DFT, which in a few left the potential's cell as it was.", "In our tests the cohesive energies of 22 transition metals missed by 0.4 eV per atom on average, and a compound carries its elements' errors in proportion.", "The density takes Tc's mass number as 98.", "The formation energy leaves out zero-point energy, which matters with so much hydrogen.", "The formation energy is relative to bcc Na, fcc Sr (ferromagnetic in r²SCAN, unlike the real metal; the moments lower that metal by about 8 meV per Sr atom), hcp Tc and H₂ molecules.", "Our list of phases has no other structure of this formula, so none was compared.", "Technetium has no stable isotope, so this crystal is radioactive.", "The gap in r²SCAN is typically 20 to 30% too narrow, by our tests."], "structure": {"cell": {"a": 7.836}, "sites": [["Na", "4a", 0, 0, 0], ["Sr", "8c", 0.25, 0.25, 0.25], ["Tc", "4b", 0.5, 0.5, 0.5], ["H", "24e", 0.2718, 0, 0]], "relaxed_in": "r²SCAN", "before_relaxation": {"source": "a calculated one from the Open Quantum Materials Database", "space_group": "Fm-3m", "cell": {"a": 7.795}, "sites": [["Na", "4a", 0, 0, 0], ["Sr", "8c", 0.25, 0.25, 0.25], ["Tc", "4b", 0.5, 0.5, 0.5], ["H", "24e", 0.2707, 0, 0]]}}, "values": {"formation_energy_eV_per_atom": -0.533, "energy_above_hull_meV_per_atom": 0, "cohesive_energy_eV_per_atom": 3.03, "band_gap_eV": 1.88, "gap_is_direct": false, "least_direct_gap_eV": 1.89, "density_g_per_cm3": 4.17, "volume_Å3_per_atom": 12.03, "magnetic_order": "none", "dimensions_of_bonding": 3, "is_polar": false, "nearest_neighbours_Å": {"Tc–H": 1.79, "Na–H": 2.13, "Sr–H": 2.78}, "neighbours": {"Na": "6 H at 2.13 Å [NaH₆ octahedron]", "Sr": "12 H at 2.78 Å [SrH₁₂ cuboctahedron]", "Tc": "6 H at 1.79 Å [TcH₆ octahedron]", "H": "1 Tc at 1.79 Å, 1 Na at 2.13 Å and 4 Sr at 2.78 Å"}, "shortest_distances_of_other_pairs_Å": {"Na–Sr": 3.39, "Sr–Tc": 3.39, "Na–Tc": 3.92, "Sr–Sr": 3.92}, "lowest_mixture_of_other_formulas": [{"formula": "SrH2", "space_group": "Pnma", "share_of_atoms": 0.6, "formation_energy_eV_per_atom": -0.661, "structure_is_from": "the Materials Project"}, {"formula": "Na3TcH8", "space_group": "I-42m", "share_of_atoms": 0.24, "formation_energy_eV_per_atom": -0.283, "structure_is_from": "Alexandria"}, {"formula": "NaH", "space_group": "Fm-3m", "share_of_atoms": 0.08, "formation_energy_eV_per_atom": -0.288, "structure_is_from": "the Materials Project"}, {"formula": "Tc", "share_of_atoms": 0.08}], "energy_above_that_mixture_meV_per_atom": -45}, "notes_on_the_results": {"notes": ["Through its 6 H, Na shares faces with 8 Sr, and corners with 6 Tc. Through its 12 H, Sr shares faces with 4 Na, 6 Sr and 4 Tc, and corners with 12 Sr. Through its 6 H, Tc shares faces with 8 Sr, and corners with 6 Na.", "The relaxed crystal is itself among the listed phases, one from OQMD.", "No moments survive from a start with parallel spins.", "The band gap is indirect, from W to X. The least direct gap lies at X."]}, "run_times": {"relaxation_and_ground_state": ["The learned potential PET-MAD, first guess at the structure, which DFT may not use (10 atoms): 16 s on 4 vCPUs (AMD EPYC).", "r²SCAN single point, 2 runs (10 atoms): 5 s (7×7×7 k-mesh) and 7 s (4×4×4 k-mesh, spin-polarised) on 4 vCPUs.", "r²SCAN relaxation (10 atoms, 4×4×4 k-mesh, 5 steps): 6 s on 4 vCPUs (Intel Xeon).", "r²SCAN single point with band energies, 2 runs (10 atoms, 4×4×4 k-mesh): 5 s (bands at 19 k-points) and 6 s (bands at 34 k-points) on 4 vCPUs (AMD EPYC).", "Together these used 3.0 vCPU-minutes."]}}